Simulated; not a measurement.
{"formula": "NaAl(PO4)F", "space_group": "C2/c", "property": "Seebeck coefficient against doping and temperature", "of": {"carriers": "holes"}, "method": {"name": "Boltzmann equation at a constant relaxation time, on HSE06's bands with spin–orbit coupling, as our own script fitted them to its levels and r²SCAN's", "program": "The DFT code and BoltzTraP2 26.3.1", "known_error": "In our only tests with gaps over 1 eV in r²SCAN, on three oxides and TiCoSb, whose gaps reach 2.2 eV, it fell short of all 14 measured coefficients, typically by a third."}, "notes": ["BoltzTraP2 interpolated the bands from 140 k-points that symmetry leaves distinct, and misses further points near the edges by about 1 meV.", "Each mass is that of one parabolic band with as many holes and the same conductivity or Seebeck coefficient.", "The values without an axis are for grains of all orientations side by side. In so low a symmetry the axes are the conductivity's principal ones, which are found anew at each doping and temperature.", "While one sign of carrier conducts, the coefficient depends on how the relaxation time changes with energy, and not on its length. The second set of values has scattering in proportion to the density of states, which in doped crystals missed measurements by more, nearly always falling short, and sometimes had the wrong sign.", "Doping only moves the Fermi level in the static crystal's bands, which is crude at 10²¹ per cm³. Phonon drag and polarons are left out, and whether the crystal can be so doped or so heated isn't calculated.", "The remaining notes are on the crystal's structure and ground state.", "The gap in r²SCAN is typically 20 to 30% too narrow, by our tests."], "caution": "Some of these results are doubtful; see the notes after them.", "values": {"net_doping_per_cm3": [1e+18, 1e+19, 1e+20, 1e+21], "seebeck_coefficient_microvolt_per_K": {"300 K": [667, 469, 277, 122], "600 K": [766, 567, 370, 182], "900 K": [808, 610, 412, 217]}, "seebeck_coefficient_with_scattering_by_density_of_states_microvolt_per_K": {"300 K": [588, 391, 200, 53], "600 K": [695, 497, 301, 125], "900 K": [756, 558, 361, 174]}, "seebeck_coefficient_by_axis_microvolt_per_K": {"best conducting": {"300 K": [673, 476, 284, 128], "600 K": [770, 571, 374, 184], "900 K": [808, 610, 411, 215]}, "second": {"300 K": [660, 462, 270, 113], "600 K": [759, 561, 364, 178], "900 K": [806, 608, 410, 216]}, "third": {"300 K": [655, 458, 266, 111], "600 K": [762, 564, 367, 184], "900 K": [816, 618, 420, 229]}}, "conductivity_over_relaxation_time_1e18_per_ohm_m_s": {"300 K": [0.0081, 0.08, 0.79, 6.8], "600 K": [0.0061, 0.061, 0.61, 5.5], "900 K": [0.0049, 0.049, 0.49, 4.5]}, "conductivity_over_relaxation_time_by_axis_1e18_per_ohm_m_s": {"best conducting": {"300 K": [0.013, 0.13, 1.3, 12], "600 K": [0.011, 0.11, 1.0, 9.7], "900 K": [0.0085, 0.085, 0.84, 7.9]}, "second": {"300 K": [0.008, 0.08, 0.78, 6.3], "600 K": [0.0058, 0.058, 0.57, 5.0], "900 K": [0.0045, 0.045, 0.45, 4.1]}, "third": {"300 K": [0.003, 0.03, 0.29, 2.2], "600 K": [0.0021, 0.021, 0.21, 1.8], "900 K": [0.0017, 0.017, 0.17, 1.6]}}, "fermi_level_below_the_valence_band_top_eV": {"300 K": [-0.13, -0.07, -0.01, 0.08], "600 K": [-0.34, -0.22, -0.1, 0.04], "900 K": [-0.56, -0.38, -0.2, -0.01]}, "conductivity_mass_in_electron_masses": {"300 K": [3.5, 3.5, 3.6, 4.2], "600 K": [4.6, 4.6, 4.6, 5.1], "900 K": [5.8, 5.8, 5.8, 6.2]}, "seebeck_mass_in_electron_masses": {"300 K": [3.8, 3.8, 3.9, 4.6], "600 K": [4.1, 4.1, 4.1, 4.1], "900 K": [3.8, 3.8, 3.8, 3.7]}, "highest_power_factor_over_relaxation_time_1e10_W_per_m_K2_s": {"300 K": 10, "600 K": 18, "900 K": 21}, "doping_at_that_power_factor_per_cm3": {"300 K": 1e+21, "600 K": 1e+21, "900 K": 1e+21}, "seebeck_coefficient_at_that_power_factor_microvolt_per_K": {"300 K": 122, "600 K": 182, "900 K": 217}, "gap_of_these_bands_eV": 7.74}, "structure": {"cell": {"a": 6.414, "b": 8.228, "c": 6.879, "beta": 115.46}, "sites": [["Na", "4e", 0, 0.332, 0.25], ["Al", "4a", 0, 0, 0], ["P", "4e", 0, 0.6828, 0.25], ["O", "8f", 0.0947, 0.2095, 0.6217], ["O", "8f", 0.1916, 0.43, 0.9027], ["F", "4e", 0, 0.07, 0.25]], "relaxed_in": "r²SCAN", "starting_structure": "a measured one from the Crystallography Open Database"}, "ground_state": {"method": "r²SCAN", "program": "dft", "energy_above_hull_meV_per_atom": 0, "magnetic_order": "none"}, "notes_on_the_results": {"notes": ["The bands are r²SCAN's, corrected by a fit to HSE06's own levels at 50 k-points. Near the edges the fit misses a point that is left out of it by about 1 meV, on average.", "The bands have a gap of 7.74 eV, against a gap of 6.60 eV in r²SCAN with spin–orbit coupling.", "Within 0.3 eV of their top, the valence bands have maxima at Γ (one valley).", "The highest power factor is sought among the dopings of 10¹⁷ to 10²¹ per cm³ that give the coefficient the carriers' own sign, and leave the Fermi level within 0.5 eV of the gap. At 300, 600 and 900 K it is still rising at one of those limits."]}, "run_times": {"this_property": ["r²SCAN+SOC single point with band energies, 4 runs (16 atoms, 63 k-points): from 8 s (bands at 5 k-points) to 22 s (bands at 88 k-points) on 16 vCPUs (AMD EPYC), summing to 53 s.", "Gaussian-process model of a hybrid's correction to the bands, 3 runs: 1 to 2 s each on 4 vCPUs (Intel Xeon), summing to 4 s.", "HSE06+SOC single point with band energies, 2 runs (16 atoms, 24 k-points, light settings): 58 s (bands at 17 k-points) and 69 s (bands at 22 k-points) on 16 vCPUs (AMD EPYC).", "BoltzTraP2, band interpolation and Boltzmann transport (16 atoms, 7 bands, 140 irreducible k-points): 6 s on 4 vCPUs (Intel Xeon).", "BoltzTraP2, band interpolation and search for valleys (16 atoms, 7 bands, 140 irreducible k-points): 3 s on 4 vCPUs (Intel Xeon).", "Together these used 49 vCPU-minutes."]}}